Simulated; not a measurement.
{"formula": "Ni3RhSi2", "space_group": "Pmc2_1", "property": "optical response and colour of a metal", "method": {"name": "r²SCAN", "program": "dft", "known_error": "In our tests on 21 metals, its reflectance near 633 nm missed the measured one by 4 percentage points in the median, but by 19 to 28 in copper, TiN and AuAl₂, and in an earlier test by 38 in VN."}, "notes": ["The spectrum is that of independent particles, without local fields or spin–orbit coupling. The free electrons' damping isn't calculated, but taken as 0.1 eV. The transitions between bands are smeared by 0.1 eV, and their lifetimes, which would smooth peaks and dips, are left out.", "A reflectance is a flat surface's at normal incidence, and the colour is that of its mirror reflection in daylight. They and ε are means over polarisations. The film is free-standing and has that mean ε, and the sunlight is AM1.5G. The sphere is far smaller than the wavelength, and a value for a range is a mean over photon energy.", "The lowest plasmon is taken as the first energy at which ε₁ rises through zero with an ε₂ under 2, or under 5 if that zero is sharp. The strongest peak of energy loss can lie far higher. Over 8 eV ε₁ often grazes zero, so the plasmon can be many eV wide, and another zero could have counted. Its energy hasn't been tested against measurement."], "values": {"unscreened_plasma_energy_of_free_electrons_eV": 3.0, "least_unscreened_plasma_energy_over_polarisations_eV": 2.28, "polarisation_of_plasmon_and_onset": "along a", "lowest_plasmon_eV": 19.66, "interband_onset_eV": null, "reflectance_percent": {"450 nm": 48, "550 nm": 47, "633 nm": 53, "650 nm": 53}, "permittivity_at_633_nm": {"ε1": 0.82, "ε2": 20}, "interband_ε2": {"0.5 eV": 34, "0.75 eV": 34, "1 eV": 34, "1.25 eV": 30, "1.5 eV": 28, "2 eV": 19, "3 eV": 15, "5 eV": 8.3}, "colour_CIELAB": {"L*": 75, "a*": 2, "b*": 1, "C*": 2}, "sunlight_absorbed_by_an_opaque_piece_percent": 46, "daylight_through_a_10_nm_film_percent": 26, "width_of_hyperbolic_range_eV": 0.0, "absorption_of_a_small_sphere_in_water_um2_per_um3": {"400 to 700 nm": 14, "700 to 1350 nm": 4.5}, "mean_interband_ε2_from_800_to_2500_nm": 32}, "structure": {"cell": {"a": 3.599, "b": 6.893, "c": 5.549}, "sites": [["Ni", "2a", 0, 0.0738, 0], ["Ni", "2a", 0, 0.3004, 0.3976], ["Ni", "2b", 0.5, 0.1874, 0.6882], ["Rh", "2b", 0.5, 0.4244, 0.078], ["Si", "2a", 0, 0.3767, 0.7925], ["Si", "2b", 0.5, 0.1195, 0.2892]], "relaxed_in": "r²SCAN", "starting_structure": "a calculated one from the Alexandria database"}, "ground_state": {"method": "r²SCAN", "program": "dft", "energy_above_hull_meV_per_atom": 0, "magnetic_order": "none"}, "notes_on_the_results": {"notes": ["The free electrons' plasma energy is 3.00 eV (3.7 along a, 2.3 along b and 2.9 along c). The plasmon is given for light polarised along a, where the crystal conducts best. That polarisation's ε₁ first rises through zero at 0.69 eV, but with an ε₂ of 29 that is too damped to count as a plasmon. The lowest zero that is sharp, or has little loss, is the plasmon at 19.66 eV.", "Up to 8 eV, the mean ε₂ of the transitions between bands has a local peak of 34 at 0.8 eV. For light polarised along a, the ε₂ of the transitions between bands is already over 1 at 0.3 eV, the lowest energy that is looked at, so no onset is given. A clear window, in which it stays under 1 just above the plasmon, is looked for only where the plasmon lies under 5 eV.", "At 633 nm, depending on the polarisation, it reflects 53% along a, 54% along b and 51% along c, a contrast of 3 points.", "The absorption of a small sphere of it in water has no strong, clear peak between 0.5 and 5 eV, but rises to 41 μm² per μm³ by 5 eV. The sphere's plasmon needs ε₁ near −3.5 and a small ε₂.", "From 6.32 eV to 7.09 eV, ε₁ is negative for one polarisation and positive for another, and that is the widest of several such stretches. But to count as hyperbolic it has to be larger in size than ε₂ in both, and no such range is 0.05 eV wide. Within that stretch it comes nearest at 6.56 eV, where ε is 0.56 + 7.3i along a, −0.97 + 7.6i along b and 1.7 + 9.2i along c."]}, "run_times": {"this_property": ["r²SCAN single point with independent-particle optics (12 atoms, 432 k-points, 216-point k-mesh for the optics, 166 bands, k·p interpolation between the k-points): 2.9 min on 4 vCPUs (AMD EPYC)."]}}